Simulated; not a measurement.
{"formula": "Mg3AsP", "space_group": "P2_1/m", "property": "refractive index and optical absorption", "method": {"name": "r²SCAN+rVV10 by independent particles, moved to HSE06's gap, without excitons, local fields, phonons or spin–orbit coupling", "program": "dft", "known_error": "In our tests on 54 crystals with direct gaps over 1.2 eV, it missed the refractive index measured below the gap by 3% on average, while Abbe numbers were about a quarter too high, and absorption near the edge was often only half the measured."}, "notes": ["The onsets share the error of HSE06's gap. In our tests on 150 semiconductors to which it gave 1 to 4 eV, HSE06 missed the measured gap by 0.3 eV on average, and was up to about 1 eV too narrow in ionic ones.", "The remaining notes are on the crystal's structure and ground state.", "The gap in r²SCAN+rVV10 is typically 20 to 30% too narrow, by our tests."], "structure": {"cell": {"a": 6.313, "b": 4.319, "c": 8.962, "beta": 93.84}, "sites": [["Mg", "2e", 0.0168, 0.25, 0.127], ["Mg", "2e", 0.5257, 0.25, 0.1559], ["Mg", "2e", 0.974, 0.25, 0.6229], ["As", "2e", 0.7332, 0.25, 0.8881], ["P", "2e", 0.8164, 0.25, 0.3544]], "relaxed_in": "r²SCAN+rVV10", "starting_structure": "a calculated one from the Alexandria database"}, "values": {"refractive_index_at_long_wavelengths": 2.56, "electronic_permittivity": 6.56, "refractive_index_at_589_nm": 2.82, "refractive_index_at_589_nm_by_polarisation": {"at 33° from a": 2.77, "at 29° from c": 2.84, "along b": 2.84}, "birefringence_at_long_wavelengths": 0.044, "birefringence_at_589_nm": 0.066, "abbe_number": null, "onset_of_direct_absorption_at_1_per_μm_eV": 2.59, "onset_above_band_gap_eV": 0.43, "onset_of_direct_absorption_at_10_per_μm_eV": 3.34, "direct_absorption_at_589_nm_per_μm": 0, "efficiency_of_an_ideal_solar_cell_0.5_μm_thick_by_direct_absorption_percent": 10.2}, "ground_state": {"method": "r²SCAN+rVV10", "program": "dft", "energy_above_hull_meV_per_atom": 100, "magnetic_order": "none"}, "notes_on_the_results": {"notes": ["Every transition is moved up by 0.32 eV, which makes the least direct gap 2.23 eV, as in HSE06. The band gap in HSE06 is 2.16 eV, and without phonons nothing is absorbed between the two.", "The transition across r²SCAN+rVV10's least direct gap, at Γ, is forbidden or nearly so: its Kane energy 2|p|²/m is under 0.01 eV. The first transition at that point whose mean Kane energy is 1 eV or more lies 0.17 eV higher.", "Direct absorption that is under 1 per μm, but can still matter in a thick piece, begins at the least direct gap of 2.23 eV.", "Some polarisation reaches 1 per μm at 2.43 eV, and at 2.79 eV all of them do, a spread of 0.37 eV. The first polarisation lies along b and the last at 34° from a, 90° apart.", "Up to 9 eV, the mean ε₂, smoothed by 0.1 eV, has a peak of 15 at 4.4 eV.", "The mean index rises by 0.2533 from 656 to 486 nm, for an Abbe number of 7.2, which doesn't count, since the crystal absorbs at or near those wavelengths.", "Sunlight (AM1.5G) offers 11.4 mA/cm² above the band gap of 2.16 eV, of which a film 500 nm thick on a mirror, with no reflection at its front, absorbs 6.0 by direct transitions. With only the radiative loss of a perfect absorber with that gap, a film's efficiency would be 10.2%."]}, "run_times": {"this_property": ["HSE06 single point with band energies (10 atoms, 36 k-points, bands at 4 k-points): 15 s on 16 vCPUs (AMD EPYC).", "r²SCAN+rVV10 single point with independent-particle optics (10 atoms, 80 k-points, 96 bands, k·p interpolation between the k-points): 70 s on 4 vCPUs (AMD EPYC).", "r²SCAN+rVV10 single point with independent-particle optics (10 atoms, 80 k-points, 1 k-point for the optics, 18 empty bands): 27 s on 4 vCPUs (AMD EPYC).", "Together these used 10 vCPU-minutes."]}}